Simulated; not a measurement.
{"formula": "Ba2MgS2Cl2", "space_group": "I4/mmm", "property": "relaxed structure and formation energy", "method": {"name": "r²SCAN+rVV10", "program": "dft"}, "notes": ["A learned potential took the relaxation's first steps, and DFT finished it. No distortion of lower symmetry was looked for, except any that an order of spins or orbitals brings, so the crystal may be unstable against one.", "The hull is built from a list of measured and predicted phases of these elements, in the same method. Most of those were relaxed by a learned potential and then loosely by DFT, which in a few left the potential's cell as it was.", "The formation energy is relative to bcc Ba, hcp Mg, orthorhombic S₈ and Cl₂ molecules.", "Our list of phases has no other structure of this formula, so none was compared.", "The gap in r²SCAN+rVV10 is typically 20 to 30% too narrow, by our tests."], "values": {"formation_energy_eV_per_atom": -2.421, "energy_above_hull_meV_per_atom": 63, "cohesive_energy_eV_per_atom": 4.57, "band_gap_eV": 2.97, "gap_is_direct": false, "least_direct_gap_eV": 3.39, "density_g_per_cm3": 3.75, "volume_Å3_per_atom": 27.42, "magnetic_order": "none", "dimensions_of_bonding": 3, "is_polar": false, "nearest_neighbours_Å": {"Mg–S": 2.46, "Mg–Cl": 2.82, "Ba–Cl": 3.13}, "neighbours": {"Ba": "5 Cl (1 at 3.13 and 4 at 3.58 Å) and 4 S at 3.15 Å", "Mg": "4 S at 2.46 Å and 2 Cl at 2.82 Å [MgS₄Cl₂ octahedron]", "S": "2 Mg at 2.46 Å (180° apart) and 4 Ba at 3.15 Å", "Cl": "1 Mg at 2.82 Å and 5 Ba (1 at 3.13 and 4 at 3.58 Å)"}, "shortest_distances_of_other_pairs_Å": {"Ba–Ba": 3.95, "Ba–Mg": 4.0}, "lowest_mixture_of_other_formulas": [{"formula": "BaCl2", "space_group": "Pnma", "share_of_atoms": 0.429, "formation_energy_eV_per_atom": -3.03, "structure_is_from": "the Materials Project"}, {"formula": "BaS", "space_group": "Fm-3m", "share_of_atoms": 0.286, "formation_energy_eV_per_atom": -2.448, "structure_is_from": "the Materials Project"}, {"formula": "MgS", "space_group": "Fm-3m", "share_of_atoms": 0.286, "formation_energy_eV_per_atom": -1.699, "structure_is_from": "the Materials Project"}], "energy_above_that_mixture_meV_per_atom": 63}, "structure": {"cell": {"a": 4.92, "c": 15.854}, "sites": [["Ba", "4e", 0, 0, 0.3755], ["Mg", "2a", 0, 0, 0], ["S", "4c", 0, 0.5, 0], ["Cl", "4e", 0, 0, 0.1781]], "relaxed_in": "r²SCAN+rVV10", "before_relaxation": {"source": "a calculated one from the Alexandria database", "space_group": "I4/mmm", "cell": {"a": 4.987, "c": 16.082}, "sites": [["Ba", "4e", 0, 0, 0.3762], ["Mg", "2a", 0, 0, 0], ["S", "4c", 0, 0.5, 0], ["Cl", "4e", 0, 0, 0.1788]]}}, "notes_on_the_results": {"notes": ["Through its 4 S and 5 Cl, Ba shares faces with 5 Ba and 4 Mg, edges with 4 Ba, and corners with 8 Ba and 1 Mg. Through its 4 S and 2 Cl, Mg shares faces with 8 Ba, and corners with 2 Ba and 4 Mg (Mg–S–Mg 180°).", "No moments survive from a start with parallel spins.", "The band gap is indirect, from the zone-boundary point k = (0.5, 0.5, 0.5) to Γ. The least direct gap lies at the zone-boundary point k = (0, 0, 1). Here k is in the reciprocal axes of the conventional cell."], "on_the_method": {"known_error": "On compounds with a large volume per atom in our tests, it missed measured formation enthalpies by 0.06 eV per atom and volumes by 1.7% on average. Its competing phases and elements may have used any of our builds. Put on one zero, their energies agreed within 0.13 meV per atom in nine of ten, but about one magnetic run in fifty ended in another state."}}, "run_times": {"relaxation_and_ground_state": ["The learned potential PET-MAD, first guess at the structure, which DFT may not use (7 atoms): 12 s on 4 vCPUs (Intel Xeon).", "r²SCAN+rVV10 single point, 2 runs (7 atoms): 13 s (75 k-points, spin-polarised) and 15 s (243 k-points) on 4 vCPUs (Intel Xeon).", "r²SCAN+rVV10 relaxation (7 atoms, 75 k-points, 5 steps): 14 s on 4 vCPUs (Intel Xeon).", "r²SCAN+rVV10 single point with band energies, 2 runs (7 atoms, 75 k-points): 8 s (bands at 12 k-points) and 14 s (bands at 39 k-points) on 4 vCPUs (Intel Xeon).", "Together these used 5.1 vCPU-minutes."]}}